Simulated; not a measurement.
{"material": "amorphous B₀.₆Al₀.₄O₁.₅ on Si", "family": "amorphous insulators on silicon, germanium and other cubic channels", "design": {"channel": "Si", "host": "B", "guest": "Al", "share": 0.4, "nitrogen": 0}, "what": "one periodic stack of amorphous B₀.₆Al₀.₄O₁.₅ and Si(001), with two interfaces", "formula": "Al23B35O103Si88", "method": "A stack is periodic, with two abrupt interfaces on Si(001), and has no native oxide, interlayer, hydrogen or fixed charge. The insulator has just enough extra anions to take the electrons of the faces' cut bonds. The insulator was melted and quenched between the faces by the learned potential PET-MAD, with every mass set to 25 u, under restraints that keep the channel whole, its back bonds free of anions, the anions apart and the film unpolarised. Then r²SCAN relaxed it for up to about eight steps at one k-point, with the channel's inner planes held, and lined up the two sides by the potentials at their atoms. The insulator's edges are medians over 6 cells of the glass alone, which PET-MAD quenched and r²SCAN relaxed. They are from PBE0 with 1/ε∞ of exact exchange, in one snapshot of PET-MAD's zero-point and 300 K vibrations. The channel's edges are HSE06's at r²SCAN's lattice, with the valence edge raised as spin–orbit coupling raises r²SCAN's. The code is our DFT code, but for the channel's lattice and spin–orbit shift and the glass's ε∞, which are VASP's.", "check_against_measurements": {"summary": "This method failed its check, against internal photoemission from one group on 12 channels and photoemission from seven groups on silicon. Between channels, a change in the insulator's conduction edge over the channel's valence edge was 0.68 eV off (root mean square), where 0.5 was allowed and predicting no change gives 0.70. A change of insulator was 0.69 eV off for electrons, against 0.64, and 0.87 for holes, against 0.92. Without silica, both were about twice as far off as predicting no change. Against internal photoemission, the conduction edges of insulators other than silica lay 0.5 eV too low on silicon, on average, and 0.5 eV too high on germanium. Barriers for holes were 0.7 eV too high on average, and Al₂O₃'s and HfO₂'s on silicon 0.9 to 2.3 eV too high. Nine of the alloy channels weren't compared, SiGe among them. The channel's gap, which the barrier for electrons subtracts, is unchecked, as are the density, the permittivity and the bonds.", "properties": {}}, "caveats": ["The potential feels no long-range field, and it sets where the ions near the interface end up, and so the interface's dipole. Melting eight pairs again in r²SCAN moved their mean barriers by up to 0.7 eV, and the standard errors leave that out.", "A stack has a gap if r²SCAN gives it over 0.3 eV at its one k-point. The others are averaged in, and the mean is unsound if they are the majority.", "By our own rule, a cell is partly crystallised if its cations' strongest Bragg peak is over half a perfect crystal's. Glassy ones have 0.15 to 0.4 of it, and some lie between.", "The hybrid's gaps of these glasses can miss those of real films by about 2 eV either way. Silica's is 9.9 eV against a measured 8.9 (Afanas'ev and Stesmans, 2000)."], "this_stack": {"electron_barrier_ev": 2.865, "hole_barrier_ev": 4.838, "r2scan_gap_at_one_k_point_ev": 1.138}, "mean_of_all_stacks": {"electron_barrier_ev": 2.439, "hole_barrier_ev": 5.264, "percent_with_a_gap": 90.0}, "partly_crystallised": false, "strongest_bragg_peak_of_the_cations": 0.171, "mean_atom_of_the_channel_faces": {"bonds_to_insulator_anions": 2.0, "bonds_to_insulator_cations": 0.062, "bonds_along_the_face": 0.0, "share_with_under_four_bonds": 0.0}, "largest_force_left_ev_angstrom": 0.137, "quench_ps": 14.4, "structure_from_learned_potential": {"lattice_angstrom": [[10.88, 0.0, 0.0], [0.0, 10.88, 0.0], [0.0, 0.0, 32.971]], "sites_fractional": [["Si", 0.021, 0.0223, 0.4124], ["Si", 0.2308, 0.2218, 0.4105], ["Si", 0.9854, 0.479, 0.4152], ["Si", 0.2756, 0.7721, 0.4096], ["Si", 0.4774, 0.9791, 0.4131], ["Si", 0.7777, 0.2729, 0.4145], ["Si", 0.5363, 0.5344, 0.4188], ["Si", 0.745, 0.7399, 0.4107], ["Si", 0.1269, 0.3736, 0.3726], ["Si", 0.377, 0.1216, 0.3708], ["Si", 0.127, 0.8774, 0.3715], ["Si", 0.3847, 0.6237, 0.3734], ["Si", 0.6278, 0.379, 0.3759], ["Si", 0.8789, 0.1303, 0.3714], ["Si", 0.628, 0.8791, 0.3722], ["Si", 0.8825, 0.623, 0.3722], ["Si", 0.0022, 0.253, 0.3296], ["Si", 0.2506, 0.0002, 0.3292], ["Si", 0.0024, 0.7508, 0.3307], ["Si", 0.2535, 0.5007, 0.332], ["Si", 0.5031, 0.254, 0.3323], ["Si", 0.7521, 0.0038, 0.3309], ["Si", 0.5029, 0.7519, 0.3305], ["Si", 0.7508, 0.5003, 0.3313], ["Si", 0.125, 0.125, 0.2887], ["Si", 0.375, 0.375, 0.2887], ["Si", 0.125, 0.625, 0.2887], ["Si", 0.375, 0.875, 0.2887], ["Si", 0.625, 0.125, 0.2887], ["Si", 0.875, 0.375, 0.2887], ["Si", 0.625, 0.625, 0.2887], ["Si", 0.875, 0.875, 0.2887], ["Si", 0.0, 0.0, 0.2475], ["Si", 0.25, 0.25, 0.2475], ["Si", 0.0, 0.5, 0.2475], ["Si", 0.25, 0.75, 0.2475], ["Si", 0.5, 0.0, 0.2475], ["Si", 0.75, 0.25, 0.2475], ["Si", 0.5, 0.5, 0.2475], ["Si", 0.75, 0.75, 0.2475], ["Si", 0.125, 0.375, 0.2062], ["Si", 0.375, 0.125, 0.2062], ["Si", 0.125, 0.875, 0.2062], ["Si", 0.375, 0.625, 0.2062], ["Si", 0.625, 0.375, 0.2062], ["Si", 0.875, 0.125, 0.2062], ["Si", 0.625, 0.875, 0.2062], ["Si", 0.875, 0.625, 0.2062], ["Si", 0.0, 0.25, 0.165], ["Si", 0.25, 0.0, 0.165], ["Si", 0.0, 0.75, 0.165], ["Si", 0.25, 0.5, 0.165], ["Si", 0.5, 0.25, 0.165], ["Si", 0.75, 0.0, 0.165], ["Si", 0.5, 0.75, 0.165], ["Si", 0.75, 0.5, 0.165], ["Si", 0.125, 0.125, 0.1237], ["Si", 0.375, 0.375, 0.1237], ["Si", 0.125, 0.625, 0.1237], ["Si", 0.375, 0.875, 0.1237], ["Si", 0.625, 0.125, 0.1237], ["Si", 0.875, 0.375, 0.1237], ["Si", 0.625, 0.625, 0.1237], ["Si", 0.875, 0.875, 0.1237], ["Si", 0.9944, 0.0041, 0.0819], ["Si", 0.2538, 0.2459, 0.0842], ["Si", 0.0013, 0.4993, 0.0816], ["Si", 0.2467, 0.7497, 0.0815], ["Si", 0.5015, 0.9996, 0.0828], ["Si", 0.7502, 0.2493, 0.0811], ["Si", 0.4945, 0.5033, 0.0831], ["Si", 0.7579, 0.7444, 0.084], ["Si", 0.1327, 0.3719, 0.0438], ["Si", 0.3749, 0.1222, 0.0418], ["Si", 0.1188, 0.8767, 0.0419], ["Si", 0.3634, 0.6179, 0.0395], ["Si", 0.6209, 0.378, 0.0433], ["Si", 0.8696, 0.1245, 0.0368], ["Si", 0.6338, 0.8722, 0.0459], ["Si", 0.8798, 0.6247, 0.0393], ["Si", 0.0267, 0.2348, 0.0029], ["Si", 0.2242, 0.0209, 0.0022], ["Si", 0.9861, 0.7685, 0.9977], ["Si", 0.2693, 0.4611, 0.9965], ["Si", 0.486, 0.2636, 0.0026], ["Si", 0.7672, 0.966, 0.9984], ["Si", 0.5142, 0.7372, 0.0092], ["Si", 0.7216, 0.5253, 0.0031], ["B", 0.5373, 0.4692, 0.7482], ["Al", 0.7988, 0.4741, 0.873], ["B", 0.7181, 0.6004, 0.765], ["B", 0.1342, 0.3881, 0.6194], ["Al", 0.9771, 0.6808, 0.781], ["O", 0.2223, 0.306, 0.6103], ["O", 0.5821, 0.0612, 0.7602], ["O", 0.6528, 0.7318, 0.915], ["O", 0.8189, 0.4246, 0.8244], ["B", 0.3918, 0.9815, 0.6078], ["O", 0.8993, 0.0009, 0.6682], ["O", 0.1694, 0.3052, 0.8916], ["O", 0.7583, 0.0055, 0.585], ["B", 0.8064, 0.1152, 0.5798], ["Al", 0.6105, 0.5759, 0.9321], ["O", 0.4902, 0.4284, 0.7119], ["O", 0.1781, 0.6662, 0.6809], ["O", 0.3314, 0.6681, 0.7879], ["Al", 0.6518, 0.0934, 0.8117], ["Al", 0.7548, 0.8288, 0.7789], ["O", 0.2404, 0.4825, 0.8359], ["O", 0.0518, 0.9588, 0.7662], ["Al", 0.7612, 0.9662, 0.6905], ["O", 0.2899, 0.0813, 0.7641], ["O", 0.4734, 0.9477, 0.904], ["B", 0.0219, 0.0843, 0.7641], ["O", 0.4503, 0.5817, 0.9302], ["B", 0.127, 0.5281, 0.4869], ["O", 0.1101, 0.5752, 0.8851], ["Al", 0.7318, 0.1335, 0.5002], ["O", 0.3129, 0.0835, 0.6133], ["B", 0.0695, 0.9851, 0.8816], ["Al", 0.6673, 0.1658, 0.9286], ["O", 0.4828, 0.9084, 0.5172], ["B", 0.3915, 0.648, 0.9015], ["O", 0.5647, 0.194, 0.9689], ["O", 0.6183, 0.5296, 0.5279], ["O", 0.8792, 0.3786, 0.426], ["O", 0.9114, 0.1147, 0.7478], ["O", 0.7835, 0.4238, 0.5598], ["B", 0.8905, 0.2388, 0.7352], ["B", 0.224, 0.7124, 0.4921], ["B", 0.2341, 0.3161, 0.4847], ["B", 0.5446, 0.3718, 0.8794], ["O", 0.6874, 0.1033, 0.6992], ["O", 0.2982, 0.7348, 0.9163], ["B", 0.0696, 0.8883, 0.7334], ["O", 0.4522, 0.2438, 0.5678], ["B", 0.841, 0.921, 0.4638], ["O", 0.7034, 0.6646, 0.6687], ["O", 0.5084, 0.2175, 0.7201], ["B", 0.8986, 0.3151, 0.9322], ["O", 0.763, 0.9811, 0.4877], ["B", 0.3797, 0.7706, 0.7828], ["O", 0.3786, 0.8717, 0.4252], ["Al", 0.4802, 0.1009, 0.8794], ["O", 0.7377, 0.4937, 0.9553], ["B", 0.6774, 0.4233, 0.5395], ["O", 0.3045, 0.7866, 0.5127], ["Al", 0.3703, 0.2436, 0.613], ["O", 0.6524, 0.0629, 0.8849], ["B", 0.6708, 0.7538, 0.6424], ["B", 0.0703, 0.6989, 0.6963], ["O", 0.1275, 0.1213, 0.4263], ["O", 0.5135, 0.0357, 0.4575], ["O", 0.1615, 0.5016, 0.6342], ["O", 0.2742, 0.2501, 0.8089], ["Al", 0.8694, 0.9131, 0.8422], ["O", 0.2181, 0.7133, 0.4505], ["O", 0.44, 0.4029, 0.8587], ["O", 0.1319, 0.0825, 0.9004], ["O", 0.2111, 0.4374, 0.491], ["O", 0.9987, 0.3129, 0.9591], ["O", 0.0689, 0.6014, 0.8134], ["O", 0.7888, 0.8526, 0.8846], ["B", 0.0201, 0.0079, 0.6711], ["Al", 0.6398, 0.9167, 0.6028], ["O", 0.7403, 0.9579, 0.8114], ["B", 0.2235, 0.1688, 0.7836], ["B", 0.5157, 0.012, 0.498], ["O", 0.6616, 0.5055, 0.7473], ["O", 0.4768, 0.8202, 0.9715], ["Al", 0.1317, 0.7265, 0.9122], ["O", 0.9607, 0.6853, 0.6798], ["Al", 0.4309, 0.0366, 0.78], ["O", 0.5103, 0.0058, 0.6039], ["O", 0.8456, 0.1991, 0.6094], ["O", 0.8057, 0.2396, 0.9332], ["O", 0.636, 0.4614, 0.8874], ["O", 0.9771, 0.018, 0.8562], ["O", 0.1897, 0.4854, 0.956], ["B", 0.103, 0.2315, 0.5376], ["O", 0.6727, 0.8809, 0.6565], ["O", 0.1265, 0.1303, 0.99], ["O", 0.1312, 0.9069, 0.6064], ["O", 0.0093, 0.3513, 0.6185], ["O", 0.9141, 0.2703, 0.6968], ["O", 0.4928, 0.0823, 0.8271], ["O", 0.557, 0.2555, 0.894], ["O", 0.0236, 0.3266, 0.5363], ["Al", 0.0919, 0.4311, 0.9181], ["O", 0.8212, 0.6318, 0.8797], ["O", 0.5012, 0.5064, 0.4663], ["O", 0.3289, 0.1734, 0.8846], ["O", 0.6403, 0.754, 0.603], ["Al", 0.6431, 0.9148, 0.9106], ["O", 0.0681, 0.7567, 0.7387], ["O", 0.8224, 0.1729, 0.5426], ["O", 0.2036, 0.2275, 0.5115], ["O", 0.0857, 0.1346, 0.5632], ["O", 0.2968, 0.2823, 0.4501], ["B", 0.4814, 0.3152, 0.6937], ["O", 0.5707, 0.1101, 0.5208], ["B", 0.595, 0.1303, 0.7239], ["O", 0.2057, 0.701, 0.6102], ["O", 0.611, 0.6301, 0.9913], ["O", 0.8526, 0.3221, 0.7631], ["Al", 0.8992, 0.317, 0.5693], ["O", 0.9548, 0.9707, 0.4533], ["O", 0.7026, 0.999, 0.9545], ["B", 0.1377, 0.5546, 0.8428], ["B", 0.7604, 0.7303, 0.8919], ["Al", 0.3716, 0.871, 0.9368], ["Al", 0.2944, 0.3282, 0.8527], ["O", 0.6671, 0.6952, 0.7857], ["Al", 0.819, 0.6958, 0.7021], ["B", 0.206, 0.1777, 0.8944], ["O", 0.7254, 0.2303, 0.8144], ["B", 0.7987, 0.323, 0.8009], ["O", 0.0348, 0.5275, 0.4589], ["O", 0.4162, 0.6504, 0.8619], ["B", 0.2245, 0.8263, 0.608], ["O", 0.6243, 0.31, 0.5281], ["O", 0.4762, 0.4773, 0.7831], ["O", 0.4284, 0.8743, 0.7784], ["O", 0.8749, 0.8661, 0.9865], ["O", 0.381, 0.3627, 0.9864], ["O", 0.7883, 0.846, 0.7271], ["B", 0.1808, 0.622, 0.6401], ["O", 0.0954, 0.8649, 0.8891], ["O", 0.4442, 0.295, 0.6558], ["O", 0.9248, 0.407, 0.9037], ["O", 0.7325, 0.2164, 0.4563], ["O", 0.6442, 0.6381, 0.4259], ["B", 0.5401, 0.5748, 0.4997], ["O", 0.5029, 0.6952, 0.5041], ["O", 0.1485, 0.6313, 0.5108], ["O", 0.8461, 0.6195, 0.7515], ["O", 0.0729, 0.1086, 0.6505], ["B", 0.5392, 0.227, 0.5409], ["Al", 0.1521, 0.0652, 0.6037], ["B", 0.4296, 0.7937, 0.51], ["O", 0.0967, 0.1727, 0.7783], ["Al", 0.9522, 0.227, 0.6487], ["O", 0.8965, 0.7957, 0.8061], ["O", 0.8118, 0.8062, 0.4487], ["O", 0.05, 0.7152, 0.9574], ["Al", 0.3947, 0.5455, 0.8219], ["O", 0.2657, 0.9608, 0.9602], ["O", 0.0906, 0.9309, 0.6954], ["O", 0.3459, 0.8643, 0.6073]]}, "structure_after_r2scan": {"lattice_angstrom": [[10.88, 0.0, 0.0], [0.0, 10.88, 0.0], [0.0, 0.0, 32.971]], "sites_fractional": [["Si", 0.0168, 0.0229, 0.4105], ["Si", 0.2296, 0.2191, 0.4095], ["Si", 0.9823, 0.4795, 0.4132], ["Si", 0.2738, 0.7713, 0.4085], ["Si", 0.4753, 0.9775, 0.4111], ["Si", 0.7755, 0.2734, 0.4126], ["Si", 0.5338, 0.5371, 0.4163], ["Si", 0.744, 0.7401, 0.4088], ["Si", 0.1277, 0.3742, 0.3727], ["Si", 0.376, 0.1214, 0.3699], ["Si", 0.1241, 0.8764, 0.3714], ["Si", 0.3826, 0.6246, 0.3722], ["Si", 0.6249, 0.3793, 0.3754], ["Si", 0.8765, 0.1309, 0.3703], ["Si", 0.6276, 0.8798, 0.3714], ["Si", 0.8814, 0.6236, 0.371], ["Si", 0.0027, 0.2535, 0.3293], ["Si", 0.249, 0.9987, 0.329], ["Si", 0.0018, 0.7504, 0.3299], ["Si", 0.2527, 0.5003, 0.3313], ["Si", 0.5025, 0.2537, 0.3315], ["Si", 0.7516, 0.0035, 0.33], ["Si", 0.5026, 0.7523, 0.3298], ["Si", 0.7497, 0.4997, 0.3307], ["Si", 0.125, 0.125, 0.2887], ["Si", 0.375, 0.375, 0.2887], ["Si", 0.125, 0.625, 0.2887], ["Si", 0.375, 0.875, 0.2887], ["Si", 0.625, 0.125, 0.2887], ["Si", 0.875, 0.375, 0.2887], ["Si", 0.625, 0.625, 0.2887], ["Si", 0.875, 0.875, 0.2887], ["Si", 0.0, 0.0, 0.2475], ["Si", 0.25, 0.25, 0.2475], ["Si", 0.0, 0.5, 0.2475], ["Si", 0.25, 0.75, 0.2475], ["Si", 0.5, 0.0, 0.2475], ["Si", 0.75, 0.25, 0.2475], ["Si", 0.5, 0.5, 0.2475], ["Si", 0.75, 0.75, 0.2475], ["Si", 0.125, 0.375, 0.2062], ["Si", 0.375, 0.125, 0.2062], ["Si", 0.125, 0.875, 0.2062], ["Si", 0.375, 0.625, 0.2062], ["Si", 0.625, 0.375, 0.2062], ["Si", 0.875, 0.125, 0.2062], ["Si", 0.625, 0.875, 0.2062], ["Si", 0.875, 0.625, 0.2062], ["Si", 0.0, 0.25, 0.165], ["Si", 0.25, 0.0, 0.165], ["Si", 0.0, 0.75, 0.165], ["Si", 0.25, 0.5, 0.165], ["Si", 0.5, 0.25, 0.165], ["Si", 0.75, 0.0, 0.165], ["Si", 0.5, 0.75, 0.165], ["Si", 0.75, 0.5, 0.165], ["Si", 0.125, 0.125, 0.1237], ["Si", 0.375, 0.375, 0.1237], ["Si", 0.125, 0.625, 0.1237], ["Si", 0.375, 0.875, 0.1237], ["Si", 0.625, 0.125, 0.1237], ["Si", 0.875, 0.375, 0.1237], ["Si", 0.625, 0.625, 0.1237], ["Si", 0.875, 0.875, 0.1237], ["Si", 0.9947, 0.0032, 0.0816], ["Si", 0.2533, 0.246, 0.0837], ["Si", 0.0009, 0.4996, 0.0814], ["Si", 0.2463, 0.7496, 0.0811], ["Si", 0.5007, 0.0001, 0.0825], ["Si", 0.7496, 0.2494, 0.081], ["Si", 0.4947, 0.5028, 0.0825], ["Si", 0.7568, 0.7452, 0.0836], ["Si", 0.1312, 0.3719, 0.0431], ["Si", 0.3736, 0.1216, 0.0407], ["Si", 0.1181, 0.8763, 0.0409], ["Si", 0.3627, 0.618, 0.0384], ["Si", 0.6197, 0.3756, 0.0422], ["Si", 0.8683, 0.124, 0.0361], ["Si", 0.6323, 0.8725, 0.045], ["Si", 0.8784, 0.6242, 0.0384], ["Si", 0.0269, 0.2332, 0.0023], ["Si", 0.2219, 0.0215, 0.0012], ["Si", 0.9834, 0.7689, 0.9972], ["Si", 0.2687, 0.4598, 0.9958], ["Si", 0.4834, 0.263, 0.0013], ["Si", 0.7671, 0.9648, 0.9977], ["Si", 0.5144, 0.7365, 0.0081], ["Si", 0.7206, 0.5229, 0.0023], ["B", 0.5274, 0.4715, 0.746], ["Al", 0.7953, 0.4728, 0.8726], ["B", 0.7098, 0.5995, 0.7637], ["B", 0.1267, 0.3944, 0.6188], ["Al", 0.9686, 0.6771, 0.7812], ["O", 0.2184, 0.3188, 0.6081], ["O", 0.5727, 0.0655, 0.7586], ["O", 0.6504, 0.7277, 0.9137], ["O", 0.8125, 0.4243, 0.8234], ["B", 0.3901, 0.9893, 0.6073], ["O", 0.8947, 0.997, 0.6678], ["O", 0.1654, 0.3011, 0.8909], ["O", 0.7558, 0.0046, 0.5835], ["B", 0.7998, 0.1161, 0.5781], ["Al", 0.6068, 0.5744, 0.9323], ["O", 0.4808, 0.435, 0.7091], ["O", 0.1736, 0.6708, 0.6823], ["O", 0.3217, 0.668, 0.7873], ["Al", 0.6458, 0.0934, 0.8114], ["Al", 0.7474, 0.8284, 0.7778], ["O", 0.2343, 0.479, 0.8348], ["O", 0.0414, 0.9617, 0.7672], ["Al", 0.7549, 0.9668, 0.6895], ["O", 0.2841, 0.0789, 0.7635], ["O", 0.4699, 0.9459, 0.9028], ["B", 0.0152, 0.0879, 0.7638], ["O", 0.4468, 0.5785, 0.9281], ["B", 0.1212, 0.5246, 0.4844], ["O", 0.1071, 0.5732, 0.8844], ["Al", 0.7264, 0.1319, 0.4976], ["O", 0.3075, 0.0888, 0.612], ["B", 0.0661, 0.9802, 0.8793], ["Al", 0.6656, 0.1631, 0.9278], ["O", 0.4721, 0.9154, 0.5157], ["B", 0.387, 0.6464, 0.9003], ["O", 0.5577, 0.1948, 0.9657], ["O", 0.6149, 0.5383, 0.5252], ["O", 0.8779, 0.3779, 0.4242], ["O", 0.9064, 0.119, 0.7468], ["O", 0.7755, 0.427, 0.5581], ["B", 0.8846, 0.2422, 0.7335], ["B", 0.2232, 0.7075, 0.491], ["B", 0.2281, 0.3077, 0.4839], ["B", 0.5418, 0.3714, 0.8776], ["O", 0.681, 0.1035, 0.6979], ["O", 0.2951, 0.7341, 0.9153], ["B", 0.0621, 0.8908, 0.7347], ["O", 0.4429, 0.248, 0.5649], ["B", 0.8366, 0.921, 0.4623], ["O", 0.7, 0.6662, 0.6662], ["O", 0.5078, 0.226, 0.7178], ["B", 0.8958, 0.3141, 0.9311], ["O", 0.7574, 0.9796, 0.4865], ["B", 0.3734, 0.7691, 0.7823], ["O", 0.3764, 0.8712, 0.424], ["Al", 0.4776, 0.0992, 0.879], ["O", 0.7357, 0.4905, 0.9541], ["B", 0.6696, 0.4304, 0.5373], ["O", 0.299, 0.7858, 0.5121], ["Al", 0.363, 0.2505, 0.6103], ["O", 0.6498, 0.0608, 0.8838], ["B", 0.6657, 0.7555, 0.6402], ["B", 0.0647, 0.7024, 0.6973], ["O", 0.1237, 0.1207, 0.4244], ["O", 0.512, 0.0365, 0.4554], ["O", 0.1455, 0.5074, 0.6357], ["O", 0.2717, 0.2478, 0.8082], ["Al", 0.8633, 0.9126, 0.8409], ["O", 0.2192, 0.7093, 0.4495], ["O", 0.4366, 0.4019, 0.8565], ["O", 0.1335, 0.0755, 0.8971], ["O", 0.1981, 0.4277, 0.4865], ["O", 0.9959, 0.3131, 0.9581], ["O", 0.0631, 0.5983, 0.8128], ["O", 0.781, 0.8512, 0.8823], ["B", 0.0147, 0.0088, 0.6717], ["Al", 0.6345, 0.9207, 0.6015], ["O", 0.7359, 0.9594, 0.8091], ["B", 0.2193, 0.1682, 0.7829], ["B", 0.5092, 0.0165, 0.4959], ["O", 0.6529, 0.5051, 0.7459], ["O", 0.4804, 0.816, 0.9687], ["Al", 0.1285, 0.7246, 0.9118], ["O", 0.9566, 0.6898, 0.6797], ["Al", 0.4252, 0.0339, 0.7796], ["O", 0.5083, 0.0155, 0.603], ["O", 0.8402, 0.1999, 0.6076], ["O", 0.8041, 0.2372, 0.9307], ["O", 0.6321, 0.4609, 0.8858], ["O", 0.9732, 0.0157, 0.8543], ["O", 0.19, 0.485, 0.9548], ["B", 0.0965, 0.2277, 0.5377], ["O", 0.6684, 0.883, 0.6547], ["O", 0.126, 0.1311, 0.9866], ["O", 0.1326, 0.903, 0.6079], ["O", 0.0035, 0.353, 0.617], ["O", 0.908, 0.271, 0.6949], ["O", 0.4882, 0.0773, 0.8265], ["O", 0.5558, 0.2544, 0.8911], ["O", 0.0155, 0.3213, 0.5353], ["Al", 0.0893, 0.4273, 0.9187], ["O", 0.8183, 0.6312, 0.8773], ["O", 0.4958, 0.5124, 0.464], ["O", 0.3273, 0.1732, 0.8835], ["O", 0.6329, 0.758, 0.601], ["Al", 0.6382, 0.913, 0.9106], ["O", 0.0601, 0.7596, 0.7393], ["O", 0.811, 0.1754, 0.5411], ["O", 0.198, 0.2226, 0.5122], ["O", 0.0791, 0.1317, 0.564], ["O", 0.2956, 0.2698, 0.4507], ["B", 0.4758, 0.3211, 0.6912], ["O", 0.5643, 0.1166, 0.5182], ["B", 0.5893, 0.1346, 0.7225], ["O", 0.2168, 0.7005, 0.6125], ["O", 0.6092, 0.6272, 0.9897], ["O", 0.8452, 0.3264, 0.761], ["Al", 0.8893, 0.3187, 0.5674], ["O", 0.9481, 0.9741, 0.4513], ["O", 0.7, 0.9987, 0.9536], ["B", 0.1323, 0.552, 0.8425], ["B", 0.7562, 0.7281, 0.8902], ["Al", 0.3701, 0.8691, 0.9364], ["Al", 0.2908, 0.3257, 0.8524], ["O", 0.6584, 0.6953, 0.7837], ["Al", 0.8128, 0.6961, 0.7008], ["B", 0.2039, 0.174, 0.8932], ["O", 0.7174, 0.2313, 0.8111], ["B", 0.7915, 0.325, 0.7991], ["O", 0.0279, 0.5333, 0.4569], ["O", 0.4092, 0.6499, 0.8603], ["B", 0.2294, 0.8263, 0.6095], ["O", 0.6131, 0.3195, 0.5259], ["O", 0.4649, 0.4786, 0.7806], ["O", 0.4245, 0.8714, 0.7766], ["O", 0.8736, 0.8662, 0.9837], ["O", 0.3793, 0.3618, 0.984], ["O", 0.7793, 0.8455, 0.7258], ["B", 0.1787, 0.6243, 0.6419], ["O", 0.0901, 0.8593, 0.8862], ["O", 0.4385, 0.2986, 0.6534], ["O", 0.9225, 0.4056, 0.9023], ["O", 0.7295, 0.2174, 0.4546], ["O", 0.6431, 0.6386, 0.4239], ["B", 0.5358, 0.5824, 0.4968], ["O", 0.499, 0.7031, 0.5005], ["O", 0.1506, 0.6232, 0.5095], ["O", 0.8384, 0.6191, 0.7504], ["O", 0.0665, 0.108, 0.6499], ["B", 0.5315, 0.2336, 0.5383], ["Al", 0.1469, 0.0612, 0.6038], ["B", 0.4232, 0.7985, 0.5083], ["O", 0.0931, 0.1757, 0.7765], ["Al", 0.9471, 0.2289, 0.6468], ["O", 0.8879, 0.7937, 0.805], ["O", 0.8102, 0.8054, 0.4472], ["O", 0.0468, 0.7152, 0.9564], ["Al", 0.3878, 0.543, 0.8212], ["O", 0.2656, 0.9604, 0.9593], ["O", 0.0858, 0.9358, 0.697], ["O", 0.3488, 0.8702, 0.6081]]}, "definitions": "The barrier for holes is the channel's valence edge less the insulator's, and that for electrons is the insulator's conduction edge less the channel's. By our own rule, the glass's valence edge passes over one filled level for every 20 anions, which in oxides usually puts it 0.2 to 0.7 eV under the highest, and with nitrogen can put it further. Its conduction edge passes over up to as many empty levels that are spread over fewer than ten atoms.", "run_times": ["r²SCAN and HSE06 on the channel's crystal in our DFT code (8 atoms): 26 s on 16 vCPUs (Intel Xeon).", "melt, quench and vibrations of the glass with PET-MAD, 6 runs (125 atoms): 2,730 to 4,845 s each on 4 vCPUs (AMD EPYC).", "r²SCAN relaxation of the glass in our DFT code, 6 runs (125 atoms): 120 to 436 s each on 16 vCPUs (AMD EPYC, Intel Xeon).", "levels of the glass in our DFT code, once with HSE06 and twice with dielectric-dependent PBE0, 6 runs (125 atoms): 251 to 324 s each on 16 vCPUs (AMD EPYC, Intel Xeon).", "melt and quench of the insulator on the channel with PET-MAD, 10 runs (249 atoms): 759 to 1,491 s each on 16 vCPUs (AMD EPYC, Intel Xeon).", "r²SCAN relaxation of the stack in our DFT code, 10 runs (249 atoms): 103 to 254 s each on 16 vCPUs (AMD EPYC, Intel Xeon)."]}